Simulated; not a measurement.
{"formula": "Ag3Zn2F8", "space_group": "C2/m", "property": "phonon spectrum", "method": {"name": "harmonic phonons by finite displacements in r²SCAN", "program": "Our DFT code for the forces and phonopy 4.13 for the interpolation, with our own scripts for the force constants and sums", "known_error": "In our tests of r²SCAN, 11 of 136 crystals with a measured structure had an imaginary mode, and in 7 crystals whose lowest mode was at 20i to 73i cm⁻¹, VASP's lay within 9 cm⁻¹ of it."}, "notes": ["The force constants are from frozen waves at 6 distinct wavevectors, on a superlattice that is at least 10 Å across. The softest waves were calculated again with more k-points.", "The zone's boundary is listed only where a wave doubles the cell.", "The dispersion's lines are in the reciprocal axes of the conventional cell, and run from Γ up to the wave that doubles the primitive cell. A point with * is interpolated, which is least sure for the lowest branches, and can make a real mode imaginary. Without the LO–TO splitting, its longitudinal modes may be too low at ζ = 0, and any interpolated point is less sure.", "A negative frequency is an imaginary one.", "Wavevectors q are in the reciprocal axes of the conventional cell.", "The remaining notes are on the crystal's structure and ground state.", "r²SCAN can choose the wrong magnetic order, or give one to a crystal that really has none."], "caution": "Some of these results are doubtful; see the notes after them.", "structure": {"cell": {"a": 12.191, "b": 6.434, "c": 5.227, "beta": 113.53}, "sites": [["Ag", "2a", 0, 0, 0], ["Ag", "4h", 0, 0.2364, 0.5], ["Zn", "4i", 0.2628, 0, 0.9924], ["F", "4i", 0.1441, 0, 0.5921], ["F", "4i", 0.3774, 0, 0.3963], ["F", "8j", 0.1538, 0.2348, 0.0482]], "relaxed_in": "r²SCAN", "starting_structure": "a calculated one from the Alexandria database"}, "values": {"has_imaginary_modes": true, "most_imaginary_frequency_cm-1": -16, "most_imaginary_at": "q = (1, 0, 0)", "highest_frequency_cm-1": 441, "optical_frequencies_at_gamma_cm-1": [16, 46, 58, 78, 79, 83, 93, 97, 110, 115, 145, 147, 158, 169, 180, 208, 210, 212, 215, 221, 233, 240, 243, 270, 270, 292, 299, 300, 312, 327, 342, 363, 363, 378, 405, 429], "frequencies_at_zone_boundary_cm-1": {"q = (1, 0, 0)": [-16, 30, 42, 58, 59, 64, 64, 83, 94, 95, 109, 118, 128, 135, 142, 156, 166, 167, 181, 198, 205, 211, 213, 227, 246, 251, 258, 285, 293, 294, 323, 324, 326, 338, 342, 344, 382, 419, 441], "q = (1/2, 1/2, 0)": [-15, 37, 45, 49, 61, 63, 72, 74, 82, 89, 113, 128, 138, 145, 157, 168, 187, 189, 199, 203, 219, 222, 230, 232, 242, 247, 252, 257, 269, 278, 310, 312, 326, 359, 360, 371, 377, 416, 425], "q = (1/2, 1/2, 1/2)": [-8, 33, 36, 54, 60, 61, 69, 71, 76, 93, 109, 124, 139, 154, 158, 179, 183, 187, 191, 202, 216, 223, 223, 232, 242, 245, 260, 260, 265, 287, 311, 317, 325, 357, 364, 373, 374, 411, 420], "q = (0, 0, 1/2)": [20, 22, 26, 55, 62, 64, 70, 70, 81, 88, 90, 115, 124, 143, 166, 167, 172, 179, 186, 196, 204, 217, 222, 228, 240, 263, 269, 288, 288, 311, 318, 324, 326, 337, 340, 347, 351, 419, 429], "q = (1, 0, 1/2)": [27, 28, 34, 42, 45, 60, 73, 77, 82, 90, 100, 107, 112, 147, 150, 158, 161, 174, 187, 194, 210, 219, 226, 226, 230, 248, 256, 277, 284, 288, 319, 326, 335, 335, 364, 378, 386, 404, 425]}, "dispersion_cm-1": {"(ζ, 0, 0)": {"ζ = 0": [0, 0, 0, 16, 46, 58, 78, 79, 83, 93, 97, 110, 115, 145, 147, 158, 169, 180, 208, 210, 212, 215, 221, 233, 240, 243, 270, 270, 292, 299, 300, 312, 327, 342, 363, 363, 378, 405, 429], "ζ = 1/2*": [-7, 21, 31, 43, 56, 67, 75, 81, 87, 91, 96, 105, 118, 145, 153, 159, 165, 180, 188, 205, 209, 215, 220, 225, 246, 247, 257, 282, 289, 291, 311, 316, 330, 342, 354, 359, 374, 414, 435], "ζ = 1": [-16, 30, 42, 58, 59, 64, 64, 83, 94, 95, 109, 118, 128, 135, 142, 156, 166, 167, 181, 198, 205, 211, 213, 227, 246, 251, 258, 285, 293, 294, 323, 324, 326, 338, 342, 344, 382, 419, 441]}, "(0, ζ, 0)": {"ζ = 0": [0, 0, 0, 16, 46, 58, 78, 79, 83, 93, 97, 110, 115, 145, 147, 158, 169, 180, 208, 210, 212, 215, 221, 233, 240, 243, 270, 270, 292, 299, 300, 312, 327, 342, 363, 363, 378, 405, 429], "ζ = 1/2*": [-16, 37, 42, 50, 62, 63, 69, 80, 82, 87, 110, 123, 138, 151, 154, 181, 184, 188, 201, 202, 219, 222, 227, 232, 235, 247, 252, 259, 269, 277, 304, 322, 329, 351, 366, 373, 374, 414, 427], "ζ = 11/12*": [-17, 31, 41, 56, 59, 66, 69, 83, 92, 94, 112, 119, 126, 135, 140, 158, 167, 168, 182, 199, 206, 213, 216, 226, 245, 250, 256, 283, 289, 296, 322, 324, 326, 335, 346, 347, 382, 420, 440], "ζ = 1": [-16, 30, 42, 58, 59, 64, 64, 83, 94, 95, 109, 118, 128, 135, 142, 156, 166, 167, 181, 198, 205, 211, 213, 227, 246, 251, 258, 285, 293, 294, 323, 324, 326, 338, 342, 344, 382, 419, 441]}, "(0, 0, ζ)": {"ζ = 0": [0, 0, 0, 16, 46, 58, 78, 79, 83, 93, 97, 110, 115, 145, 147, 158, 169, 180, 208, 210, 212, 215, 221, 233, 240, 243, 270, 270, 292, 299, 300, 312, 327, 342, 363, 363, 378, 405, 429], "ζ = 1/4*": [11, 24, 27, 41, 43, 66, 70, 73, 88, 88, 96, 114, 117, 145, 157, 160, 169, 180, 199, 203, 208, 213, 227, 229, 242, 249, 272, 278, 289, 302, 306, 317, 333, 339, 354, 358, 359, 414, 429], "ζ = 1/2": [20, 22, 26, 55, 62, 64, 70, 70, 81, 88, 90, 115, 124, 143, 166, 167, 172, 179, 186, 196, 204, 217, 222, 228, 240, 263, 269, 288, 288, 311, 318, 324, 326, 337, 340, 347, 351, 419, 429]}}, "density_of_states": {"bin_width_cm-1": 25, "percent_of_modes": [2, 6, 9, 8, 5, 4, 7, 6, 9, 9, 5, 5, 5, 5, 6, 2, 3, 2], "percent_imaginary": 0.7}, "mean_frequency_cm-1": null, "zero_point_energy_meV_per_atom": null, "vibrational_entropy_J_per_K_mol_atoms": null, "isochoric_heat_capacity_J_per_K_mol_atoms": null}, "ground_state": {"method": "r²SCAN", "program": "our DFT code", "energy_above_hull_meV_per_atom": 93, "magnetic_order": "ferromagnetic", "kind_of_order_is_decided_in_this_method": false}, "notes_on_the_results": {"notes": ["With so small a gap the electrons are smeared by 0.15 eV, as a metal's are, which can put some of them across it.", "The band gap in r²SCAN is too small for Born charges, so the LO–TO splitting is left out near Γ, and the top of each band of modes may be too low. So may the highest frequency, and any gap between the bands may be too wide or not be real.", "There are imaginary modes at 3 of the 6 wavevectors that were calculated. The lowest calculated mode is 16i cm⁻¹ at the zone-boundary point q = (1, 0, 0). It has 87% of its kinetic energy on Ag and 12% on F. Ag moves furthest. So the crystal would probably distort at 0 K, unless zero-point motion prevents it. Heat can make such a structure stable, which harmonic phonons can't show.", "The sums over the modes don't count as values, since they need every mode to be real. With every imaginary mode, which is 0.7% of all, taken as a real one of the same size, the sums over the zone give a mean frequency of 201 cm⁻¹, a zero-point energy of 37.5 meV per atom, and at 298 K an entropy of 32.9 and a heat capacity of 22.6 J/(K·mol of atoms). The lowest gap in the spectrum runs from 386 to 404 cm⁻¹.", "The forces are those of its calculated ferromagnetic order at 0 K.", "The remaining notes are on the crystal's structure and ground state.", "The magnetic order is undecided, since the lowest states are too close to rank with confidence.", "Without a U, the gap in r²SCAN of a compound with moments on an open d shell can be several times too narrow."]}, "run_times": {"this_property": ["Our DFT code, r²SCAN single point, 174 runs (spin-polarised): from 16 s (13 atoms, 240 k-points) to 7.1 min (26 atoms, 256 k-points) on 16 vCPUs, summing to 7.0 h.", "phonopy, phonon spectrum and thermal properties from given force constants (13 atoms): 2 s on 4 vCPUs (Intel Xeon).", "phonopy, phonon density of states from given force constants (13 atoms): 2 s on 4 vCPUs (Intel Xeon).", "phonopy, phonon dispersion from given force constants (13 atoms): 2 s on 4 vCPUs (Intel Xeon).", "Together these used 112 vCPU-hours."]}}